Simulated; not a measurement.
{"formula": "CsTiPS5", "space_group": "P-1", "property": "relaxed structure and formation energy", "method": {"name": "r²SCAN+rVV10", "program": "dft"}, "notes": ["DFT took every step of the relaxation. No distortion of lower symmetry was looked for, except any that an order of spins or orbitals brings, so the crystal may be unstable against one.", "The hull is built from a list of measured and predicted phases of these elements, in the same method. Most of those were relaxed by a learned potential and then loosely by DFT, which in a few left the potential's cell as it was.", "In our tests the cohesive energies of 22 transition metals missed by 0.4 eV per atom on average, and a compound carries its elements' errors in proportion.", "A label such as S1 counts that element's sites, in the structure's order.", "The gap in r²SCAN+rVV10 is typically 20 to 30% too narrow, by our tests."], "structure": {"cell": {"a": 6.758, "b": 7.177, "c": 9.089, "alpha": 104.28, "beta": 99.49, "gamma": 92.64}, "sites": [["Cs", "2i", 0.2368, 0.1782, 0.4969], ["Ti", "2i", 0.0003, 0.778, 0.999], ["P", "2i", 0.212, 0.5944, 0.268], ["S", "2i", 0.0917, 0.452, 0.8332], ["S", "2i", 0.1519, 0.9678, 0.8706], ["S", "2i", 0.2611, 0.673, 0.4963], ["S", "2i", 0.321, 0.3382, 0.1718], ["S", "2i", 0.3229, 0.7992, 0.1716]], "relaxed_in": "r²SCAN+rVV10", "before_relaxation": {"source": "a calculated one from the Open Quantum Materials Database", "space_group": "P-1", "cell": {"a": 7.017, "b": 7.23, "c": 9.753, "alpha": 108.6, "beta": 99.81, "gamma": 90.63}, "sites": [["Cs", "2i", 0.2203, 0.2098, 0.4708], ["Ti", "2i", 0.0004, 0.7778, 0.9999], ["P", "2i", 0.2123, 0.6116, 0.2542], ["S", "2i", 0.0829, 0.431, 0.8371], ["S", "2i", 0.1493, 0.9506, 0.88], ["S", "2i", 0.2693, 0.7072, 0.4734], ["S", "2i", 0.3129, 0.3415, 0.1598], ["S", "2i", 0.3134, 0.8036, 0.1607]]}}, "values": {"formation_energy_eV_per_atom": -1.116, "energy_above_hull_meV_per_atom": 0, "cohesive_energy_eV_per_atom": 4.19, "band_gap_eV": 1.39, "gap_is_direct": false, "least_direct_gap_eV": 1.51, "density_g_per_cm3": 2.94, "volume_Å3_per_atom": 26.23, "magnetic_order": "none", "dimensions_of_bonding": 3, "is_polar": false, "nearest_neighbours_Å": {"P–S": 1.98, "Ti–S": 2.3, "Cs–S": 3.5}, "neighbours": {"Cs": "10 S at 3.50 to 4.15 Å and 1 Cs at 4.02 Å [1 more S at 4.58 Å]", "Ti": "6 S at 2.30 to 2.63 Å [TiS₆ octahedron, uneven bonds, angles 80 to 103°]", "P": "4 S (1 at 1.98, 2 at 2.06 and 1 at 2.08 Å)", "S1": "1 P at 2.08 Å, 2 Ti at 2.61 and 2.63 Å and 1 Cs at 3.52 Å", "S2": "2 Ti at 2.30 and 2.31 Å (87° apart) and 2 Cs at 3.78 and 4.15 Å", "S3": "1 P at 1.98 Å and 4 Cs at 3.50 to 3.64 Å", "S4": "1 P at 2.06 Å, 1 Ti at 2.43 Å (P–S–Ti 91°) and 1 Cs at 3.54 Å", "S5": "1 P at 2.06 Å, 1 Ti at 2.44 Å (P–S–Ti 91°) and 2 Cs at 3.64 and 3.84 Å"}, "shortest_distances_of_other_pairs_Å": {"Ti–Ti": 3.18, "Cs–P": 4.03}, "lowest_mixture_of_other_formulas": [{"formula": "Cs2P2S6", "space_group": "Immm", "share_of_atoms": 0.625, "formation_energy_eV_per_atom": -0.851, "structure_is_from": "the Materials Project"}, {"formula": "TiS2", "space_group": "P-3m1", "share_of_atoms": 0.375, "formation_energy_eV_per_atom": -1.515, "structure_is_from": "the Materials Project"}], "energy_above_that_mixture_meV_per_atom": -16}, "notes_on_the_results": {"notes": ["Through its 6 S, Ti shares edges with 2 Ti and 2 P. Through its 4 S, P shares edges with 2 Ti. That count leaves out Cs.", "The formation energy is relative to bcc Cs, ω-Ti (lower in r²SCAN+rVV10 than its usual form), black P (measured enthalpies usually start from red P or else from white P, which lies higher) and orthorhombic S₈.", "Another structure of this formula, one built by analogy with a form of RbTiPS₅, in space group C2/m, lies 5 meV per atom below the crystal, which counts as a tie, and its volume is about 2% larger.", "No moments survive from a start with parallel spins.", "The band gap is indirect, from the zone-boundary point k = (0, 0.5, −0.5) to the zone-boundary point k = (0, 0, 0.5). The least direct gap lies at the zone-boundary point k = (0, 0, 0.5). Here k is in the reciprocal axes of the conventional cell."], "on_the_method": {"known_error": "On compounds with a large volume per atom in our tests, it missed measured formation enthalpies by 0.06 eV per atom and volumes by 1.7% on average. Its competing phases and elements may have used any of our builds. Put on one zero, their energies agreed within 0.13 meV per atom in nine of ten, but about one magnetic run in fifty ended in another state."}}, "run_times": {"relaxation_and_ground_state": ["The learned potential PET-MAD, first guess at the structure, which DFT may not use (16 atoms): 14 s on 4 vCPUs (AMD EPYC).", "r²SCAN+rVV10 single point, 4 runs (16 atoms): from 7 s (30 k-points, spin-polarised) to 8 s (24 k-points, spin-polarised) on 16 vCPUs (AMD EPYC), summing to 29 s.", "r²SCAN+rVV10 relaxation, 5 runs (16 atoms): from 5 s (24 k-points, 2 steps) to 13 s (30 k-points, 12 steps) on 16 vCPUs (AMD EPYC), summing to 39 s.", "r²SCAN+rVV10 single point with band energies, 2 runs (16 atoms, 24 k-points): 7 s (bands at 44 k-points) and 10 s (bands at 93 k-points) on 16 vCPUs (AMD EPYC).", "Together these used 24 vCPU-minutes."]}}